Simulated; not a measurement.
{"fragment": "Cu(P(CH3)3)Cp", "formula": "CuPC8H14", "abbreviations": {"Cp": "cyclopentadienyl, C5H5"}, "face": "Cu(111)", "about": "Part of a network of reactions for the thermal atomic layer deposition of Cu on itself. The slab was cut from the crystal at rev-vdW-DF2's lattice (a = 3.608 Å), and is 6.2 Å thick, with its lowest 50% of atoms held. In rev-vdW-DF2's tests of this slab with Cl, CO and an adatom, a finer k-mesh than the energies' moved an energy of adsorption by up to 0.02 eV (1.4%), a wider cell (where the site was the same) by 0.03 eV (2.2%), and more held layers by 0.04 eV (3.0%), where the percentages are of those energies' mean size.", "method": "Plane-wave PAW DFT. rev-vdW-DF2 made the structures and vibrations, from starts that learned potentials proposed, and r²SCAN+rVV10, optB88-vdW and RPBE are single points on those structures. optB88-vdW is close kin to rev-vdW-DF2, so their agreement shows little, and RPBE has no dispersion, so it binds large fragments too weakly. A star marks what is adsorbed. Each fragment is alone in its cell on a clean face, where a film that grows is crowded and rough. Energies are electronic, with no zero-point energy unless they say so. The slab is Cu100, with its lowest 50 atoms held, in a cell of 1.41 nm² by 25 Å, with a dipole correction. Its k-mesh is 2×2 shifted for structures and 3×3 shifted for energies, which are extrapolated from a Gaussian smearing of 0.2 eV. Each energy had a search for lower electronic states. rev-vdW-DF2's also tested for a magnet, and the other methods have spin only where it found one. Free molecules and solids were relaxed in rev-vdW-DF2 too, in cells and meshes of their own, and each method has one cutoff for them and the slab. Atoms count as bonded within 1.22 times the sum of their covalent radii plus 0.1 Å, and hollows of different stacking aren't told apart. Wavenumbers are with the slab held still, so by the reduced mass the stretch of a bond to one of its atoms is too low, by up to about half where that atom is much the lighter.", "search": "The learned potential PET-MAD relaxed 112 starts, which were made by bringing the free molecule down onto the face, so a form that lies behind a barrier isn't among them. It then tried 96 changes to the lowest. Another learned potential relaxed 144 more starts. DFT relaxed 5 of the proposed structures. Its state came from none of those searches' starts, but from a second search or a saddle's descent.", "known_errors": ["Against 9 binding energies of H, O and small molecules on Ru, Rh and Ir, derived from measurements, the mean absolute error was 0.33 eV (29% of the mean size) in rev-vdW-DF2, 0.49 (43%) in r²SCAN+rVV10, 0.33 (29%) in optB88-vdW and 0.29 (25%) in RPBE. In rev-vdW-DF2, all of them were too strong. RPBE's error is mostly that of NH₃ and two alkanes, which it binds too weakly or not at all. In rev-vdW-DF2, 7 differences between them of over 0.2 eV (0.61 on average) were 25% off, and 100% had the right sign. So rev-vdW-DF2 missed our pass mark (0.2 eV and 25%, with differences under 50% off and 85% right in sign). Trends between faces are barely tested. No measured case had a halogen, a precursor or a large ligand, or was on Mo or a compound.", "In all 26 whole reactions that were checked against tabulated enthalpies (of metal halides, carbonyls and RuO₄), all four methods put the way from the gaseous precursor to the film too far uphill, by a mean 1.6 to 1.9 eV a molecule (47% to 57% of the mean size). Their spread doesn't show this error, and how it's shared among the steps is unknown.", "A random 75 early fragments were searched again, about three times as hard and from another seed. In rev-vdW-DF2 that found a state over 0.1 eV lower (3% of a mean formation energy) in 6 of them, by at most 0.8 eV. The larger ones among them had had about 50 to 65 starts on PET-MAD, where later ones have 112."], "formation_energy_eV": {"reaction": "Cu(solid) + 8 CH4(g) + PH3(g) → Cu(P(CH3)3)(Cp)* + 10.5 H2(g)", "rev-vdW-DF2": 5.99, "r²SCAN+rVV10": 6.41, "optB88-vdW": 5.84, "RPBE": 8.71, "range": "2.87 eV, 43% of their mean size (0.57 eV without RPBE)", "signs": "agree"}, "in_rev-vdW-DF2": {"bonded": "Cu to 3 Cu; C to 1 Cu (×2)", "bonds_to_the_slab_Å": {"Cu1–Cu(s)": [2.42, 2.43, 2.51], "C15–Cu(s)": [2.32], "C21–Cu(s)": [2.36]}, "own_bonds_Å": {"Cu1–P6": 2.25, "C2–P6": 1.83, "P6–C7": 1.83, "P6–C11": 1.84, "Cu1–C17": 2.3, "C15–C17": 1.43, "C17–C19": 1.42, "C19–C21": 1.42, "C15–C23": 1.43, "C21–C23": 1.44}, "bader_charge_e": 0.03, "bader_charges_e": {"Cu1": 0.2, "C2": -0.54, "P6": 1.55, "C7": -0.54, "C11": -0.52, "C15": -0.11, "C17": -0.13, "C19": -0.07, "C21": -0.12, "C23": -0.14}, "work_function_eV": {"clean": 5.04, "with_it": 3.74}, "d_band_centre_of_the_bonded_atoms_when_clean_eV": -2.45, "largest_move_of_a_slab_atom_Å": 0.16, "wavenumbers_cm-1": "25 30 44 55 67 71 75 101 114 134 138 158 167 183 197 204 213 217 242 250 325 564 579 645 650 690 707 717 753 768 784 797 820 826 826 845 928 929 937 969 983 1026 1039 1084 1217 1267 1268 1289 1314 1320 1375 1389 1392 1395 1398 1404 1415 1421 2918 2920 2940 2963 2995 2998 3020 3023 3025 3032 3070 3099 3113 3116", "poses_and_their_eV_above_it_on_the_structures_mesh": [["Cu to 3 Cu; C to 1 Cu (×2)", 0.0], ["Cu to 3 Cu", 0.49], ["Cu to 3 Cu", 0.5]], "structure_Å": "Cu1 0.00 0.00 1.92; C2 3.10 0.23 3.53; H3 3.58 0.59 2.60; H4 3.64 0.62 4.40; H5 3.14 -0.87 3.52; P6 1.35 0.78 3.54; C7 1.50 2.60 3.61; H8 1.94 2.97 2.67; H9 0.50 3.05 3.72; H10 2.13 2.91 4.46; C11 0.83 0.35 5.25; H12 1.50 0.81 5.99; H13 0.84 -0.74 5.38; H14 -0.20 0.70 5.42; C15 -2.77 -1.77 2.46; H16 -2.73 -2.86 2.54; C17 -1.82 -0.87 3.03; H18 -0.95 -1.21 3.61; C19 -2.38 0.43 3.03; H20 -1.93 1.34 3.44; C21 -3.68 0.36 2.46; H22 -4.43 1.15 2.52; C23 -3.94 -1.02 2.15; H24 -4.94 -1.45 2.07; Cu(s) 1.34 0.60 -0.01; Cu(s) 0.04 -1.63 0.02; Cu(s) -1.23 0.62 -0.07; Cu(s) -2.50 -1.68 0.16; Cu(s) -3.79 0.62 0.12"}, "run_times": ["a search for a fragment's poses with the learned potential PET-MAD (124 atoms): 1,617 s on 16 vCPUs (AMD EPYC).", "relaxations with a learned potential, and not DFT (124 atoms): 40 s on one shared H100.", "rev-vdW-DF2 relaxation of a slab, 6 runs (100 to 124 atoms): 52 to 1,175 s each on 16 vCPUs (AMD EPYC, Intel Xeon).", "rev-vdW-DF2 single point on a slab, with a search for lower electronic states, 3 runs (100 to 124 atoms): 39 to 812 s each on 16 vCPUs (AMD EPYC, Intel Xeon).", "r²SCAN+rVV10 single point on a slab, with a search for lower electronic states, 2 runs (100 to 124 atoms): 264 to 632 s each on 16 vCPUs (AMD EPYC, Intel Xeon).", "optB88-vdW single point on a slab, with a search for lower electronic states, 2 runs (100 to 124 atoms): 160 to 194 s each on 16 vCPUs (Intel Xeon).", "RPBE single point on a slab, with a search for lower electronic states, 2 runs (100 to 124 atoms): 118 to 172 s each on 16 vCPUs (Intel Xeon).", "rev-vdW-DF2 force constants of an adsorbate by finite differences in the DFT code, 4 runs (124 atoms): 927 to 3,746 s each on 16 vCPUs (AMD EPYC, Intel Xeon)."]}